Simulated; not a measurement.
{"formula": "Rb3(SeO4)F", "space_group": "P-43m", "property": "relaxed structure and formation energy", "method": {"name": "r²SCAN", "program": "dft", "known_error": "On oxides and halides in our tests, it missed measured formation enthalpies by 0.07 eV per atom and volumes by 1% on average. Its competing phases and elements may have used any of our builds. Put on one zero, their energies agreed within 0.13 meV per atom in nine of ten, but about one magnetic run in fifty ended in another state."}, "notes": ["A learned potential took the relaxation's first steps, and DFT finished it. No distortion of lower symmetry was looked for, except any that an order of spins or orbitals brings, so the crystal may be unstable against one.", "The hull is built from a list of measured and predicted phases of these elements, in the same method. Most of those were relaxed by a learned potential and then loosely by DFT, which in a few left the potential's cell as it was.", "The formation energy is relative to bcc Rb, trigonal Se, O₂ molecules and F₂ molecules.", "Our list of phases has no other structure of this formula, so none was compared.", "The gap in r²SCAN is typically 20 to 30% too narrow, by our tests."], "values": {"formation_energy_eV_per_atom": -1.819, "energy_above_hull_meV_per_atom": 22, "cohesive_energy_eV_per_atom": 3.71, "band_gap_eV": 4.82, "gap_is_direct": true, "least_direct_gap_eV": 4.82, "density_g_per_cm3": 3.64, "volume_Å3_per_atom": 21.23, "magnetic_order": "none", "dimensions_of_bonding": 3, "is_polar": false, "nearest_neighbours_Å": {"Se–O": 1.65, "Rb–F": 2.88}, "neighbours": {"Rb": "2 F at 2.88 Å and 4 O at 2.89 Å", "Se": "4 O at 1.65 Å [SeO₄ tetrahedron]", "O": "1 Se at 1.65 Å and 3 Rb at 2.89 Å", "F": "6 Rb at 2.88 Å"}, "lowest_mixture_of_other_formulas": [{"formula": "Rb2SeO4", "space_group": "Pnma", "share_of_atoms": 0.778, "formation_energy_eV_per_atom": -1.547, "structure_is_from": "the Materials Project"}, {"formula": "RbF", "space_group": "Fm-3m", "share_of_atoms": 0.222, "formation_energy_eV_per_atom": -2.87, "structure_is_from": "the Materials Project"}], "energy_above_that_mixture_meV_per_atom": 22}, "structure": {"cell": {"a": 5.76}, "sites": [["Rb", "3c", 0, 0.5, 0.5], ["Se", "1a", 0, 0, 0], ["O", "4e", 0.1653, 0.1653, 0.1653], ["F", "1b", 0.5, 0.5, 0.5]], "relaxed_in": "r²SCAN", "before_relaxation": {"source": "a calculated one, made by putting other elements into a structure from the Materials Project or the Crystallography Open Database and relaxing it with the learned potential PET-OMat", "space_group": "P-43m", "cell": {"a": 5.863}, "sites": [["Rb", "3c", 0, 0.5, 0.5], ["Se", "1a", 0, 0, 0], ["O", "4e", 0.1654, 0.1654, 0.1654], ["F", "1b", 0.5, 0.5, 0.5]]}}, "notes_on_the_results": {"notes": ["No moments survive from a start with parallel spins.", "The band gap is direct, at Γ."]}, "run_times": {"relaxation_and_ground_state": ["r²SCAN single point, 2 runs (9 atoms): 9 s (54 k-points, spin-polarised) and 9 s (256 k-points) on 4 vCPUs (Intel Xeon).", "r²SCAN relaxation (9 atoms, 54 k-points, 5 steps): 11 s on 4 vCPUs (Intel Xeon).", "r²SCAN single point with band energies, 2 runs (9 atoms, 54 k-points): 6 s (bands at 3 k-points) and 15 s (bands at 36 k-points) on 4 vCPUs (Intel Xeon).", "Together these used 3.3 vCPU-minutes."]}}